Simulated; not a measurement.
{"series": "Monolayers of α-In₂Se₃'s type, with S–Ga–X–Ga–Se from the bottom", "what_changes": "the element X", "about": "These values are gathered from the members' own records, and the series may have further members that aren't given here. A pair of members is compared in the methods that have both. The methods disagree on it if two put it in opposite orders, each by more than any stated margin, and it's otherwise too close to tell if one is within that margin. Signs are counted likewise. A percentage is null where the mean size is within the margin. Agreement between methods doesn't show that they're right.", "quantities": [{"quantity": "the size of the polarisation, in pC/m", "methods_and_checks": ["Plane-wave PAW DFT in VASP, for free-standing layers with static nuclei, each in its method's own structure. Any values in HSE06 or the RPA are instead single points on the r²SCAN+rVV10 structures. Each layer's type of structure is assumed, and it may never have been made in that form. The cell is hexagonal, with 5 atoms. In the polar form the planes are stacked as AbBcA from the bottom, so that the lower metal is fourfold and the upper one sixfold, and reversal swaps those. The polar shift is the middle anion's height over the metals' mean. A metal counts as sixfold if its second distance to that anion is under 1.38 times its first, unless both metals' are over 1.3 times and they have slid over 0.3 of the lattice constant from the stacking AbCaB. The barrier is the top of the path over the polar form, with that form's lattice held. Polarisations, energies and gaps weren't checked against measurements. r²SCAN+rVV10's polar displacements are 21% off those measured in bulk crystals."], "members": [{"member": "Ga₂SSe₂ (S–Ga–Se–Ga–Se from the bottom)", "note": "Its two polarities differ, and r²SCAN+rVV10's barrier back is 57 meV. In PBEsol and LDA its energies are single points with 18×18 k-points, which is finer than in most cases. Its own record lists a doubt.", "r²SCAN+rVV10": 10.27, "r²SCAN": 10.07, "PBEsol": 9.06, "LDA": 9.43, "HSE06": 10.75}, {"member": "Ga₂S₂Se (S–Ga–S–Ga–Se from the bottom)", "note": "Its two polarities differ, and r²SCAN+rVV10's barrier back is 53 meV.", "r²SCAN+rVV10": 11.45, "r²SCAN": 11.21, "PBEsol": 10.36, "LDA": 10.8, "HSE06": 11.99}], "agreement": {"margin": 0.1, "all methods": {"on_each_member's_sign": {"agree": 2, "disagree": 0}, "on_each_pair's_order": {"agree": 1, "disagree": 0}}, "r²SCAN against r²SCAN+rVV10": {"on_each_member's_sign": {"agree": 2, "disagree": 0}, "on_each_pair's_order": {"agree": 1, "disagree": 0}, "mean_difference": -0.22, "mean_absolute_difference_as_percent_of_the_mean_size": 2.0, "mean_absolute_difference_in_changes_between_members_as_percent_of_their_mean_size": 3.4}, "PBEsol against r²SCAN+rVV10": {"on_each_member's_sign": {"agree": 2, "disagree": 0}, "on_each_pair's_order": {"agree": 1, "disagree": 0}, "mean_difference": -1.15, "mean_absolute_difference_as_percent_of_the_mean_size": 10.6, "mean_absolute_difference_in_changes_between_members_as_percent_of_their_mean_size": 10.2}, "LDA against r²SCAN+rVV10": {"on_each_member's_sign": {"agree": 2, "disagree": 0}, "on_each_pair's_order": {"agree": 1, "disagree": 0}, "mean_difference": -0.745, "mean_absolute_difference_as_percent_of_the_mean_size": 6.9, "mean_absolute_difference_in_changes_between_members_as_percent_of_their_mean_size": 16.1}, "HSE06 against r²SCAN+rVV10": {"on_each_member's_sign": {"agree": 2, "disagree": 0}, "on_each_pair's_order": {"agree": 1, "disagree": 0}, "mean_difference": 0.51, "mean_absolute_difference_as_percent_of_the_mean_size": 4.7, "mean_absolute_difference_in_changes_between_members_as_percent_of_their_mean_size": 5.1}}}, {"quantity": "the barrier to uniform reversal with the lattice held, in meV per cell", "methods_and_checks": ["Plane-wave PAW DFT in VASP, for free-standing layers with static nuclei, each in its method's own structure. Any values in HSE06 or the RPA are instead single points on the r²SCAN+rVV10 structures. Each layer's type of structure is assumed, and it may never have been made in that form. The cell is hexagonal, with 5 atoms. In the polar form the planes are stacked as AbBcA from the bottom, so that the lower metal is fourfold and the upper one sixfold, and reversal swaps those. The polar shift is the middle anion's height over the metals' mean. A metal counts as sixfold if its second distance to that anion is under 1.38 times its first, unless both metals' are over 1.3 times and they have slid over 0.3 of the lattice constant from the stacking AbCaB. The barrier is the top of the path over the polar form, with that form's lattice held. Polarisations, energies and gaps weren't checked against measurements. r²SCAN+rVV10's polar displacements are 21% off those measured in bulk crystals."], "members": [{"member": "Ga₂SSe₂ (S–Ga–Se–Ga–Se from the bottom)", "note": "Its two polarities differ, and r²SCAN+rVV10's barrier back is 57 meV. In PBEsol and LDA its energies are single points with 18×18 k-points, which is finer than in most cases. Its own record lists a doubt.", "r²SCAN+rVV10": 88.3, "r²SCAN": 76.72, "PBEsol": 114.75, "LDA": 110.18, "HSE06": 76.75}, {"member": "Ga₂S₂Se (S–Ga–S–Ga–Se from the bottom)", "note": "Its two polarities differ, and r²SCAN+rVV10's barrier back is 53 meV.", "r²SCAN+rVV10": 82.91, "r²SCAN": 65.74, "PBEsol": 120.54, "LDA": 133.11, "HSE06": 65.3}], "agreement": {"margin": 0.5, "all methods": {"on_each_member's_sign": {"agree": 2, "disagree": 0}, "on_each_pair's_order": {"agree": 0, "disagree": 1}}, "r²SCAN against r²SCAN+rVV10": {"on_each_member's_sign": {"agree": 2, "disagree": 0}, "on_each_pair's_order": {"agree": 1, "disagree": 0}, "mean_difference": -14.4, "mean_absolute_difference_as_percent_of_the_mean_size": 16.8, "mean_absolute_difference_in_changes_between_members_as_percent_of_their_mean_size": 103.7}, "PBEsol against r²SCAN+rVV10": {"on_each_member's_sign": {"agree": 2, "disagree": 0}, "on_each_pair's_order": {"agree": 0, "disagree": 1}, "mean_difference": 32.0, "mean_absolute_difference_as_percent_of_the_mean_size": 37.4, "mean_absolute_difference_in_changes_between_members_as_percent_of_their_mean_size": 207.4}, "LDA against r²SCAN+rVV10": {"on_each_member's_sign": {"agree": 2, "disagree": 0}, "on_each_pair's_order": {"agree": 0, "disagree": 1}, "mean_difference": 36.0, "mean_absolute_difference_as_percent_of_the_mean_size": 42.1, "mean_absolute_difference_in_changes_between_members_as_percent_of_their_mean_size": 525.4}, "HSE06 against r²SCAN+rVV10": {"on_each_member's_sign": {"agree": 2, "disagree": 0}, "on_each_pair's_order": {"agree": 1, "disagree": 0}, "mean_difference": -14.6, "mean_absolute_difference_as_percent_of_the_mean_size": 17.0, "mean_absolute_difference_in_changes_between_members_as_percent_of_their_mean_size": 112.4}}}, {"quantity": "the energy with sixfold metals and the middle anion centred (AbCaB) over the polar form's, on that form's lattice, in meV per cell", "methods_and_checks": ["Plane-wave PAW DFT in VASP, for free-standing layers with static nuclei, each in its method's own structure. Any values in HSE06 or the RPA are instead single points on the r²SCAN+rVV10 structures. Each layer's type of structure is assumed, and it may never have been made in that form. The cell is hexagonal, with 5 atoms. In the polar form the planes are stacked as AbBcA from the bottom, so that the lower metal is fourfold and the upper one sixfold, and reversal swaps those. The polar shift is the middle anion's height over the metals' mean. A metal counts as sixfold if its second distance to that anion is under 1.38 times its first, unless both metals' are over 1.3 times and they have slid over 0.3 of the lattice constant from the stacking AbCaB. The barrier is the top of the path over the polar form, with that form's lattice held. Polarisations, energies and gaps weren't checked against measurements. r²SCAN+rVV10's polar displacements are 21% off those measured in bulk crystals."], "members": [{"member": "Ga₂SSe₂ (S–Ga–Se–Ga–Se from the bottom)", "note": "Its two polarities differ, and r²SCAN+rVV10's barrier back is 57 meV. In PBEsol and LDA its energies are single points with 18×18 k-points, which is finer than in most cases. Its own record lists a doubt.", "r²SCAN+rVV10": 401.47, "r²SCAN": 452.76, "PBEsol": 287.83, "LDA": 273.06, "HSE06": 451.21}, {"member": "Ga₂S₂Se (S–Ga–S–Ga–Se from the bottom)", "note": "Its two polarities differ, and r²SCAN+rVV10's barrier back is 53 meV.", "r²SCAN+rVV10": 532.78, "r²SCAN": 587.08, "PBEsol": 430.36, "LDA": 412.65, "HSE06": 588.69}], "agreement": {"margin": 0.5, "all methods": {"on_each_member's_sign": {"agree": 2, "disagree": 0}, "on_each_pair's_order": {"agree": 1, "disagree": 0}}, "r²SCAN against r²SCAN+rVV10": {"on_each_member's_sign": {"agree": 2, "disagree": 0}, "on_each_pair's_order": {"agree": 1, "disagree": 0}, "mean_difference": 52.8, "mean_absolute_difference_as_percent_of_the_mean_size": 11.3, "mean_absolute_difference_in_changes_between_members_as_percent_of_their_mean_size": 2.3}, "PBEsol against r²SCAN+rVV10": {"on_each_member's_sign": {"agree": 2, "disagree": 0}, "on_each_pair's_order": {"agree": 1, "disagree": 0}, "mean_difference": -108.0, "mean_absolute_difference_as_percent_of_the_mean_size": 23.1, "mean_absolute_difference_in_changes_between_members_as_percent_of_their_mean_size": 8.5}, "LDA against r²SCAN+rVV10": {"on_each_member's_sign": {"agree": 2, "disagree": 0}, "on_each_pair's_order": {"agree": 1, "disagree": 0}, "mean_difference": -124.0, "mean_absolute_difference_as_percent_of_the_mean_size": 26.6, "mean_absolute_difference_in_changes_between_members_as_percent_of_their_mean_size": 6.3}, "HSE06 against r²SCAN+rVV10": {"on_each_member's_sign": {"agree": 2, "disagree": 0}, "on_each_pair's_order": {"agree": 1, "disagree": 0}, "mean_difference": 52.8, "mean_absolute_difference_as_percent_of_the_mean_size": 11.3, "mean_absolute_difference_in_changes_between_members_as_percent_of_their_mean_size": 4.7}}}, {"quantity": "the polar shift, in Å", "methods_and_checks": ["Plane-wave PAW DFT in VASP, for free-standing layers with static nuclei, each in its method's own structure. Any values in HSE06 or the RPA are instead single points on the r²SCAN+rVV10 structures. Each layer's type of structure is assumed, and it may never have been made in that form. The cell is hexagonal, with 5 atoms. In the polar form the planes are stacked as AbBcA from the bottom, so that the lower metal is fourfold and the upper one sixfold, and reversal swaps those. The polar shift is the middle anion's height over the metals' mean. A metal counts as sixfold if its second distance to that anion is under 1.38 times its first, unless both metals' are over 1.3 times and they have slid over 0.3 of the lattice constant from the stacking AbCaB. The barrier is the top of the path over the polar form, with that form's lattice held. Polarisations, energies and gaps weren't checked against measurements. r²SCAN+rVV10's polar displacements are 21% off those measured in bulk crystals."], "members": [{"member": "Ga₂SSe₂ (S–Ga–Se–Ga–Se from the bottom)", "note": "Its two polarities differ, and r²SCAN+rVV10's barrier back is 57 meV. In PBEsol and LDA its energies are single points with 18×18 k-points, which is finer than in most cases. Its own record lists a doubt.", "r²SCAN+rVV10": 0.355, "r²SCAN": 0.356, "PBEsol": 0.37, "LDA": 0.368}, {"member": "Ga₂S₂Se (S–Ga–S–Ga–Se from the bottom)", "note": "Its two polarities differ, and r²SCAN+rVV10's barrier back is 53 meV.", "r²SCAN+rVV10": 0.337, "r²SCAN": 0.337, "PBEsol": 0.351, "LDA": 0.351}], "agreement": {"margin": 0.01, "all methods": {"on_each_member's_sign": {"agree": 2, "disagree": 0}, "on_each_pair's_order": {"agree": 1, "disagree": 0}}, "r²SCAN against r²SCAN+rVV10": {"on_each_member's_sign": {"agree": 2, "disagree": 0}, "on_each_pair's_order": {"agree": 1, "disagree": 0}, "mean_difference": 0.0005, "mean_absolute_difference_as_percent_of_the_mean_size": 0.1, "mean_absolute_difference_in_changes_between_members_as_percent_of_their_mean_size": 5.6}, "PBEsol against r²SCAN+rVV10": {"on_each_member's_sign": {"agree": 2, "disagree": 0}, "on_each_pair's_order": {"agree": 1, "disagree": 0}, "mean_difference": 0.0145, "mean_absolute_difference_as_percent_of_the_mean_size": 4.2, "mean_absolute_difference_in_changes_between_members_as_percent_of_their_mean_size": 5.6}, "LDA against r²SCAN+rVV10": {"on_each_member's_sign": {"agree": 2, "disagree": 0}, "on_each_pair's_order": {"agree": 1, "disagree": 0}, "mean_difference": 0.0135, "mean_absolute_difference_as_percent_of_the_mean_size": 3.9, "mean_absolute_difference_in_changes_between_members_as_percent_of_their_mean_size": 5.6}}}, {"quantity": "the gap, in eV", "methods_and_checks": ["Plane-wave PAW DFT in VASP, for free-standing layers with static nuclei, each in its method's own structure. Any values in HSE06 or the RPA are instead single points on the r²SCAN+rVV10 structures. Each layer's type of structure is assumed, and it may never have been made in that form. The cell is hexagonal, with 5 atoms. In the polar form the planes are stacked as AbBcA from the bottom, so that the lower metal is fourfold and the upper one sixfold, and reversal swaps those. The polar shift is the middle anion's height over the metals' mean. A metal counts as sixfold if its second distance to that anion is under 1.38 times its first, unless both metals' are over 1.3 times and they have slid over 0.3 of the lattice constant from the stacking AbCaB. The barrier is the top of the path over the polar form, with that form's lattice held. Polarisations, energies and gaps weren't checked against measurements. r²SCAN+rVV10's polar displacements are 21% off those measured in bulk crystals."], "members": [{"member": "Ga₂SSe₂ (S–Ga–Se–Ga–Se from the bottom)", "note": "Its two polarities differ, and r²SCAN+rVV10's barrier back is 57 meV. In PBEsol and LDA its energies are single points with 18×18 k-points, which is finer than in most cases. Its own record lists a doubt.", "r²SCAN+rVV10": 1.116, "r²SCAN": 1.096, "PBEsol": 0.674, "PBEsol with spin–orbit coupling": 0.674, "LDA": 0.656, "HSE06": 1.534}, {"member": "Ga₂S₂Se (S–Ga–S–Ga–Se from the bottom)", "note": "Its two polarities differ, and r²SCAN+rVV10's barrier back is 53 meV.", "r²SCAN+rVV10": 1.432, "r²SCAN": 1.437, "PBEsol": 0.952, "PBEsol with spin–orbit coupling": 0.816, "LDA": 0.93, "HSE06": 1.849}], "agreement": {"margin": 0.02, "all methods": {"on_each_member's_sign": {"agree": 2, "disagree": 0}, "on_each_pair's_order": {"agree": 1, "disagree": 0}}, "r²SCAN against r²SCAN+rVV10": {"on_each_member's_sign": {"agree": 2, "disagree": 0}, "on_each_pair's_order": {"agree": 1, "disagree": 0}, "mean_difference": -0.0075, "mean_absolute_difference_as_percent_of_the_mean_size": 1.0, "mean_absolute_difference_in_changes_between_members_as_percent_of_their_mean_size": 7.9}, "PBEsol against r²SCAN+rVV10": {"on_each_member's_sign": {"agree": 2, "disagree": 0}, "on_each_pair's_order": {"agree": 1, "disagree": 0}, "mean_difference": -0.461, "mean_absolute_difference_as_percent_of_the_mean_size": 36.2, "mean_absolute_difference_in_changes_between_members_as_percent_of_their_mean_size": 12.0}, "PBEsol with spin–orbit coupling against r²SCAN+rVV10": {"on_each_member's_sign": {"agree": 2, "disagree": 0}, "on_each_pair's_order": {"agree": 1, "disagree": 0}, "mean_difference": -0.529, "mean_absolute_difference_as_percent_of_the_mean_size": 41.5, "mean_absolute_difference_in_changes_between_members_as_percent_of_their_mean_size": 55.1}, "LDA against r²SCAN+rVV10": {"on_each_member's_sign": {"agree": 2, "disagree": 0}, "on_each_pair's_order": {"agree": 1, "disagree": 0}, "mean_difference": -0.481, "mean_absolute_difference_as_percent_of_the_mean_size": 37.8, "mean_absolute_difference_in_changes_between_members_as_percent_of_their_mean_size": 13.3}, "HSE06 against r²SCAN+rVV10": {"on_each_member's_sign": {"agree": 2, "disagree": 0}, "on_each_pair's_order": {"agree": 1, "disagree": 0}, "mean_difference": 0.417, "mean_absolute_difference_as_percent_of_the_mean_size": 32.8, "mean_absolute_difference_in_changes_between_members_as_percent_of_their_mean_size": 0.3}}}]}